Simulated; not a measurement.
{"material": "amorphous Ni₅₀W₂₄Ir₁₄B₁₂", "nominal_atomic_percent": {"B": 12.0, "Ir": 14.0, "Ni": 50.0, "W": 24.0}, "how_its_cells_were_made": "The learned potential PET-MAD-S 1.6 cooled 6 melts of about 100 atoms (starting temperature 4400 to 4500 K) at 120 K/ps, with its pressure corrected to DFT's, to 45% of their starting temperature, and then to 300 K in a few ps. VASP, in r²SCAN at one k-point, without spin, then relaxed each glass's atoms and volume at 0 K. So fast a quench leaves more disorder than a real glass has, and the composition may really crystallise or unmix.", "cells": 6, "density": {"method": "The volume that VASP's r²SCAN gave after the learned potential's quench.", "known_error": "Against 31 measured amorphous metals it was 3% high on average, and its root-mean-square error in a change was 9%.", "g_per_cm3": 14.1}, "resistivity": {"method": "Calculated by the Kubo–Greenwood formula, in r²SCAN without spin, by our plane-wave PAW DFT code, at 500 eV on a shifted 3×3×3 mesh. The formula's delta function is broadened to a half-width of 0.1 eV at 1/e of its height. The cells' conductivities are averaged over the axes and then over the cells. The structure is VASP's relaxed one, with no thermal motion, so the temperature enters only by the Fermi function. Spin–orbit coupling, localisation beyond the cell, and a real sample's impurities, voids and surfaces are left out.", "known_error": "It narrowly missed our bar on 93 measured amorphous metals with under 40% of Mn, Fe and Co. It was about 10% low on average, and the root-mean-square error of the logarithm was 26% (32% among films), against 53% for one constant. By a split made afterwards, the 71 that are based on transition metals give 21% against 28%, with 83% of clearly different pairs in the right order, where our bar is 85%. All ten that measure over 300 µΩ cm came out at 0.4 to 0.7 of that. Only one of the 93 held nitrogen, and none was a boride or phosphide of an early transition metal.", "numerical_tests": "In tests on other cells, a 4×4×4 mesh moved seven resistivities by −2 to +7%. In PBEsol, 200 atoms moved three glasses' by about 1%, and raised a better conductor's by 19%. Our own sum on VASP's matrix elements agreed within 3% in three cells, in r²SCAN and PBEsol.", "cautions": ["Some of these results are doubtful; see the notes after them."], "at_300_k_microohm_cm": 147.0, "its_standard_error_over_the_cells": 5.0, "by_cell_microohm_cm": {"1": 158.0, "2": 140.0, "3": 166.0, "4": 144.0, "5": 134.0, "6": 146.0}, "at_other_broadenings_microohm_cm": {"0.05 eV": 149.0, "0.2 eV": 143.0, "0.4 eV": 139.0}, "notes_on_the_results": {"cautions": ["In cells 1, 3 and 4, the program found no broadening at which the conductivity is level at 300 K.", "Among the checked alloys that were calculated at 100 to 200 µΩ cm, one constant did as well as this method (22%), so a small difference from another such alloy may not be real."]}}, "thermal_conductivity": {"method": "The electrons' part is from the same Kubo–Greenwood sums, in r²SCAN without spin, by our plane-wave PAW DFT code. The vibrations' part is by the harmonic theory of Allen and Feldman, in r²SCAN without spin, by our plane-wave PAW DFT code. That relaxed the atoms of cells 1 and 2 again, and found the force constants by perturbation theory, at 500 eV and Γ with the levels smeared by 0.2 eV. They were interpolated to 4×4×4 wavevectors, and the theory's delta function was given a standard deviation of 0.6 meV. The structure is frozen at every temperature. Anharmonicity and the long free paths of sound waves are left out.", "known_error": "It failed our check on 17 totals from laboratories, with a root-mean-square error of the logarithm of 44%, against 42% for a guess from one resistivity for all. Without one paper's three Fe–Sn films, whose values are indirect, those are 27 and 39%. By a split made afterwards, the seven non-magnetic ones, all bulk glasses of Zr or Pd, give 9 and 15%, but are too few to judge by. The electrons' part has the resistivity's error. In five non-magnetic glasses the vibrations' part was 0.4 to 0.8 of what the measured total leaves after the Wiedemann–Franz law. Only room temperature was compared.", "cautions": ["Some of these results are doubtful; see the notes after them."], "total_at_300_k_w_per_m_k": 5.59, "electrons_part_at_300_k_w_per_m_k": 5.01, "their_lorenz_number_v2_per_k2": 2.46e-08, "vibrations_part_at_300_k_w_per_m_k": 0.57, "total_by_temperature_w_per_m_k": {"100 K": 2.11, "150 K": 3.01, "200 K": 3.88, "250 K": 4.73, "300 K": 5.59, "400 K": 7.29, "500 K": 9.0, "600 K": 10.7}, "notes_on_the_results": {"cautions": ["In cell 1, some interpolated modes away from Γ are imaginary, and are left out."]}}, "thermopower": {"method": "The same Kubo–Greenwood sums, in r²SCAN without spin, by our plane-wave PAW DFT code.", "known_error": "It isn't converged in the mesh or the broadening, and halving or doubling that flipped its sign in about a third of 270 alloys. In three papers' nine glasses, eight of them based on Ca or Ga, its sign was right, and its root-mean-square error was 4 µV/K, against 6 for guessing zero. It didn't follow their changes with composition.", "at_300_k_microvolt_per_k": 2.9, "its_standard_error_over_the_cells": 1.0, "at_other_broadenings_microvolt_per_k": {"0.05 eV": 3.7, "0.2 eV": 2.2}}, "density_of_states": {"method": "Our sums over the same levels, in r²SCAN without spin, by our plane-wave PAW DFT code, each broadened by exp(−x²/s²) with s = 0.15 eV, and counting both spins.", "known_error": "It wasn't checked against measurements. A measured Sommerfeld coefficient is larger than the bare one, by the electrons' coupling to vibrations and spins.", "at_the_fermi_level_per_ev_and_atom": 0.75, "bare_sommerfeld_coefficient_mj_per_k2_and_mole_of_atoms": 1.8, "by_depth_below_the_fermi_level_per_ev_and_atom": {"0.5 eV": 1.07, "1 eV": 1.43, "1.5 eV": 1.6, "2 eV": 1.54, "2.5 eV": 1.53, "3 eV": 1.52, "3.5 eV": 1.37, "4 eV": 1.13, "4.5 eV": 0.92, "5 eV": 0.78, "5.5 eV": 0.66, "6 eV": 0.58, "6.5 eV": 0.43, "7 eV": 0.3, "7.5 eV": 0.19, "8 eV": 0.11}}, "thermodynamics": {"method": "Our harmonic sums over the modes of cells 1 and 2, in r²SCAN without spin, by our plane-wave PAW DFT code, at constant volume and with no part for electrons or spins.", "known_error": "They weren't checked against measurements. They leave out anharmonicity, expansion, the glass transition and the configurational entropy.", "heat_capacity_j_per_g_k": {"100 K": 0.136, "150 K": 0.177, "200 K": 0.199, "250 K": 0.212, "300 K": 0.221, "400 K": 0.23, "500 K": 0.235, "600 K": 0.238}, "vibrational_entropy_at_300_k_j_per_k_and_mole_of_atoms": 30.8, "zero_point_energy_mev_per_atom": 39.2}, "run_times": ["r²SCAN ground state and Kubo–Greenwood sums in our DFT code, 6 runs (100 atoms): 187 to 215 s each on 16 vCPUs (AMD EPYC).", "r²SCAN relaxation, perturbation theory and Allen–Feldman sums in our DFT code, 2 runs (100 atoms): 719 to 725 s each on 16 vCPUs (AMD EPYC)."]}